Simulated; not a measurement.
{"subject": "A step of wet etching: the Si–Ge bond of SiH₂(GeH₃)–GeH₃, attacked in water by peracetic acid, as an oxidant, with 3 further water molecules", "context": "The cluster is a free molecule that stands for one site of SiGe, with no lattice to hold it. The etchant is met in mixtures of HF, H₂O₂ and acetic acid. Clusters and etchants are crossed systematically, so this needn't be a workable etch, and one step's rate isn't a film's etch rate.", "cluster_smiles": "[GeH3][SiH2:1][GeH3:2]", "etchant_smiles": "[OH:3][O:4]C(C)=O", "numbered_atoms": "1 is the centre, 2 leaves it, and 3 or an atom like it attacks, and parts from 4. Protons on N, O, S and halogens are free to move, so the names are of the starting forms.", "total_charge": 0, "method": {"search": "A learned potential (OrbMol-v2), with a correction for the solvent that we fitted to DFT, searched at random for the complexes, intermediates and saddles, with protons passing directly or by way of the other molecules. It kept only paths on which the named etchant breaks the named bond, though a water may bind the centre too, and which leave the cluster's other bonds whole. So an attack by another of the molecules, on another bond or on a capping group may be faster. Most of that search ran on a quicker network that we taught to copy the potential, which then refined the lowest. All structures are closed shells, so no path by way of radicals, or of the solid's own electrons and holes, was searched.", "structures_and_vibrations": "B3LYP-D4 in PySCF, in a C-PCM continuum of water with SMD's radii (but at least 2 Å for metals), then converged the lowest candidates, followed each saddle downhill to both its ends by relaxations in short steps, and gave the vibrations, by differences of its forces. Its basis is def2-SVP on H to F, and def2-TZVP on heavier atoms without the main groups' f functions, with diffuse functions on N, chalcogens and halogens. Every structure, vibration and energy here is from DFT or beyond. ", "energies": "Final energies are single points by PySCF, in the def2-TZVPD basis with density fitting, in SMD's continuum of water at 25 °C, with SMD18's radii for Br and I and at least 2 Å for each metal. Elements past Kr have def2's scalar-relativistic core potentials, and there is no other relativity, no spin–orbit coupling and no counterpoise correction. The second continuum is C-PCM, with 1.2 times the van der Waals radii (1.32 Å for H, and at least 2.4 Å for metals) and no surface tensions. The values in a vacuum are on the same structures. There most ions with two or more negative charges don't bind their last electrons, which only the basis holds in. CCSD(T) is a composite estimate of its basis limit in a vacuum, with ωB97M-V's solvation energy added: Hartree–Fock in quadruple zeta, MP2's correlation extrapolated from triple and quadruple zeta (both by PySCF), and Psi4's DLPNO-CCSD(T) less its local MP2 in triple zeta, with its normal cut-offs, but for a tight one on pairs and looser ones on triples. The bases are jun-cc-pV(n+d)Z for H, B to F and Al to Cl, cc-pwCVnZ for the d block, and aug-cc-pwCVnZ less its highest diffuse shell for the heavier p block, with core potentials from Cu on. The d block's outer cores and the heavier p block's d shells are correlated, and other cores are frozen. On 14 small reactions of ours, the local approximation was 0.014 eV (0.6% of their mean size) from canonical CCSD(T) on average, and at most 0.04 eV (3%), and bound every complex a little too weakly.", "charges_and_bond_orders": "Charges, Wiberg's bond orders (both in intrinsic atomic orbitals) and frontier levels are ωB97M-V's in SMD. Atoms are numbered by their lines in that point's own structure, and angles are in degrees.", "free_energies": "A free energy adds to each method's energy the zero-point and thermal terms of a rigid rotor and harmonic oscillator, with Grimme's free-rotor entropy for soft modes, at 1 mol/L. Each state is the lowest arrangement that was found for it, with no symmetry number or entropy of conformers, so values are for one bond. Changes of conformer and of hydrogen bonds, the moves of protons away from an intermediate's centre or within the reactants' and products' complexes, and a metal's uptake of water are all taken to be fast.", "barriers_and_rates": "The barrier is the largest rise in free energy along the path, from the separate reactants, their complex, or any intermediate that is reached before that rise's top. B3LYP-D4, with estimated thermal terms, judges which minima off the path are so reached. But where such a minimum seemed deep enough to raise the barrier, and its way in lay within about 30 kJ/mol of that top, ωB97M-V at 25 °C settles it for all methods. Every method's barrier is along the path that is lowest by ωB97M-V, which needn't be its own lowest. Rates are Eyring's, with no tunnelling or recrossing. The continuum is that of pure water at 25 °C at every temperature, which is a rough stand-in for a hot or concentrated bath, and its own entropy is counted in the energy. Bringing molecules together costs a gas's entropy here, so a barrier from the separate reactants probably grows too fast with temperature, by roughly 15 kJ/mol in 100 K, and these rates give no reliable activation energy."}, "known_errors": "These calculations missed their check against measurements, in every method. On 31 measured rates of molecules in water, ωB97M-V's barriers are 13 kJ/mol (17%) off on average, which is over a hundredfold in rate. It orders 49 of 53 clearly different pairs of molecules' rates rightly, but its differences are about as far off as the measured ones are large. Against 19 etch rates of Si, Ge and their compounds, each taken as one site's barrier, it's 27 kJ/mol (30%) off, and orders only 16 of 21 clear pairs rightly, so it doesn't predict selectivities. Its 22 activation energies are 30 kJ/mol (51%) too low on average. No molecule tested an oxidation, fluoride's attack on Si, or any bond of Si or Ge but Si–O, and nothing tested HfO₂, ZrO₂, a low-k film or any III–V compound but AlN. For bonds of Ge, ωB97M-V rightly makes SiGe slower than Si in TMAH, but with a barrier 40 kJ/mol (46%) too high. That of Ge in H₂O₂ is 57 (83%) too high, which wrongly makes it slower than Si there, though it really etches far faster. In our oxidations by peroxides, ωB97M-V is on average 14 kJ/mol (about 12% of the barrier) above CCSD(T) at 100 highest saddles whose O–O is over 1.7 Å, by up to 49, but on average level with it at 292 shorter ones. So a barrier with a long O–O is probably too high, and its choice between two mechanisms with unlike O–O lengths is unreliable. The products' complex is the lowest oxidised form that was found, which may lie further steps beyond the last saddle. In our own tests, three new searches in place of the one, with an earlier and less thorough way of following them up, moved 102 barriers by 4 kJ/mol (6%) on average, 13 of them by over 10, and by at most 26. Converging and vibrating the structures again in a triple-zeta basis on every atom moved 21 smaller cases' barriers by 1.2 kJ/mol (1.4%) on average, and by at most 4. The forces leave out the grid's response. Adding it, on a finer grid, moved 34 structures' free energies by 0.3 kJ/mol on average (0.4% of a typical barrier), and by at most 3.", "separate_reactants": {"about": "The zero of every level is the cluster alone at 1 mol/L, and the etchant together with its waters at 1 mol/L, each in the continuum.", "cluster": {"centre": "Si2", "centre's_charge": 0.28, "centre's_neighbours": [{"atoms": "Si2–Ge3", "group": "GeH₃, which leaves", "length_ang": 2.39, "bond_order": 1.0, "charge": 0.23}, {"atoms": "Si2–Ge1", "group": "GeH₃", "length_ang": 2.391, "bond_order": 1.0, "charge": 0.23, "angle_from_the_leaving_atom": 111}, {"atoms": "Si2–H7", "group": "H", "length_ang": 1.488, "bond_order": 0.96, "charge": -0.12, "angle_from_the_leaving_atom": 110}, {"atoms": "Si2–H8", "group": "H", "length_ang": 1.488, "bond_order": 0.96, "charge": -0.12, "angle_from_the_leaving_atom": 109}], "highest_filled_eV": -9.557, "lowest_empty_eV": 1.316}, "etchant_with_its_waters": {"molecules": "C₂H₄O₃ + 3 H₂O", "highest_filled_eV": -11.032}}, "mechanism": "oxidation in one step", "lowest_path_found": [{"point": "the reactants' complex", "molecules": "C₂H₄O₃ + Ge₂SiH₈ + 3 H₂O", "free_energy_at_25_C_kJ_per_mol": {"ωB97M-V": 21.6, "PBE0-D3(BJ)": 20.8, "r²SCAN-D4": 23.4, "LC-ωPBE-D3(BJ)": 19.5, "ωB97M-V in C-PCM": 35.5}, "energy_without_thermal_terms_by_ωB97M-V_kJ_per_mol": -29.1, "centre": "Si2", "centre's_charge": 0.27, "centre's_neighbours": [{"atoms": "Si2–Ge3", "group": "GeH₃, which leaves", "length_ang": 2.39, "bond_order": 1.0, "charge": 0.23}, {"atoms": "Si2–Ge1", "group": "GeH₃", "length_ang": 2.391, "bond_order": 1.0, "charge": 0.23, "angle_from_the_leaving_atom": 109}, {"atoms": "Si2–H15", "group": "H", "length_ang": 1.485, "bond_order": 0.96, "charge": -0.12, "angle_from_the_leaving_atom": 110}, {"atoms": "Si2–H16", "group": "H", "length_ang": 1.488, "bond_order": 0.96, "charge": -0.11, "angle_from_the_leaving_atom": 110}], "imaginary_modes_counted_as_real_per_cm": ["7i"]}, {"point": "saddle 1", "what": "Between the two ends of its descents, Si2–O4 forms, Ge3–O4 forms, Si2–Ge3 breaks, O4–O5 breaks and H20 moves from O4 to O10.", "unstable_mode_per_cm": "514i", "that_mode_mostly_changes": ["O4–O5", "Ge3–O4", "Si2–O4"], "free_energy_at_25_C_kJ_per_mol": {"ωB97M-V": 118.4, "PBE0-D3(BJ)": 104.9, "r²SCAN-D4": 76.8, "LC-ωPBE-D3(BJ)": 136.7, "ωB97M-V in C-PCM": 136.0}, "energy_without_thermal_terms_by_ωB97M-V_kJ_per_mol": 64.9, "centre": "Si2", "centre's_charge": 0.53, "centre's_neighbours": [{"atoms": "Si2–Ge3", "group": "GeH₃, which leaves", "length_ang": 2.489, "bond_order": 0.76, "charge": 0.19}, {"atoms": "Si2–Ge1", "group": "GeH₃", "length_ang": 2.395, "bond_order": 0.96, "charge": 0.18, "angle_from_the_leaving_atom": 118}, {"atoms": "Si2–O4", "group": "O(O)", "length_ang": 1.856, "bond_order": 0.41, "charge": -0.53, "hydrogen_bonds_accepted": 1, "angle_from_the_leaving_atom": 73}, {"atoms": "Si2–H15", "group": "H", "length_ang": 1.54, "bond_order": 0.79, "charge": -0.24, "angle_from_the_leaving_atom": 86}, {"atoms": "Si2–H16", "group": "H", "length_ang": 1.493, "bond_order": 0.91, "charge": -0.17, "angle_from_the_leaving_atom": 127}], "other_changing_bonds": [{"atoms": "Ge3–O4", "length_ang": 2.641, "bond_order": 0.15}, {"atoms": "O4–O5", "length_ang": 1.618, "bond_order": 0.76}, {"atoms": "O4–H20", "length_ang": 1.551, "bond_order": 0.17}, {"atoms": "O10–H20", "length_ang": 1.026, "bond_order": 0.66}]}, {"point": "the products' complex", "molecules": "Ge₂SiH₈O + C₂H₄O₂ + 3 H₂O", "free_energy_at_25_C_kJ_per_mol": {"ωB97M-V": -404.8, "PBE0-D3(BJ)": -385.0, "r²SCAN-D4": -388.0, "LC-ωPBE-D3(BJ)": -401.5, "ωB97M-V in C-PCM": -390.1}, "energy_without_thermal_terms_by_ωB97M-V_kJ_per_mol": -463.3, "centre": "Si2", "centre's_charge": 0.88, "centre's_neighbours": [{"atoms": "Si2–Ge3", "group": "GeH₃(O), which leaves", "length_ang": 3.191, "bond_order": 0, "charge": 0.82}, {"atoms": "Si2–Ge1", "group": "GeH₃", "length_ang": 2.39, "bond_order": 0.97, "charge": 0.19}, {"atoms": "Si2–O4", "group": "O(Ge)", "length_ang": 1.654, "bond_order": 0.75, "charge": -0.96, "hydrogen_bonds_accepted": 1}, {"atoms": "Si2–H15", "group": "H", "length_ang": 1.49, "bond_order": 0.9, "charge": -0.17}, {"atoms": "Si2–H16", "group": "H", "length_ang": 1.486, "bond_order": 0.91, "charge": -0.17}]}], "barrier": {"at_25_C_kJ_per_mol": {"ωB97M-V": 118.4, "PBE0-D3(BJ)": 104.9, "r²SCAN-D4": 76.8, "LC-ωPBE-D3(BJ)": 136.7, "ωB97M-V in C-PCM": 136.0}, "range_over_the_methods_kJ_per_mol": 59.9, "that_range_as_percent_of_ωB97M-V's_barrier": 51, "by_ωB97M-V_it_runs": "from the separate reactants to saddle 1", "its_parts_by_ωB97M-V_kJ_per_mol": {"energy_in_a_vacuum": 91.5, "the_continuum": -26.7, "zero_point_energy": 0.3, "thermal_enthalpy": 0.4, "minus_T_times_entropy": 52.9}, "the_same_rise_by_the_structures'_B3LYP-D4_kJ_per_mol": 106.7}, "rates": [{"celsius": 25, "barrier_by_ωB97M-V_kJ_per_mol": 118.4, "log10_of_the_rate_per_second_with_1_mol_per_L_of_etchant": {"ωB97M-V": -8.0, "PBE0-D3(BJ)": -5.6, "r²SCAN-D4": -0.7, "LC-ωPBE-D3(BJ)": -11.2, "ωB97M-V in C-PCM": -11.0}, "log10_of_the_dilute_rate_constant_from_the_separate_reactants_by_ωB97M-V_L_per_mol_s": -8.0}, {"celsius": 80, "barrier_by_ωB97M-V_kJ_per_mol": 128.6, "log10_of_the_rate_per_second_with_1_mol_per_L_of_etchant": {"ωB97M-V": -6.1, "PBE0-D3(BJ)": -4.2, "r²SCAN-D4": 0.0, "LC-ωPBE-D3(BJ)": -8.8, "ωB97M-V in C-PCM": -8.7}}], "another_path": {"mechanism": "oxidation in several steps", "points": ["the reactants' complex", {"point": "saddle 2", "what": "Between the two ends of its descents, Si2–O4 forms, H20 moves from O4 to O9 and H24 moves from O9 to O11.", "unstable_mode_per_cm": "174i", "that_mode_mostly_changes": ["O9–H24", "O11–H24"], "free_energy_at_25_C_kJ_per_mol": {"ωB97M-V": 93.2, "PBE0-D3(BJ)": 87.3, "r²SCAN-D4": 79.5, "LC-ωPBE-D3(BJ)": 95.5, "ωB97M-V in C-PCM": 101.0}, "energy_without_thermal_terms_by_ωB97M-V_kJ_per_mol": 43.9, "note": "By ωB97M-V, with the thermal terms, it lies under a neighbouring minimum, and so is no barrier from that side.", "centre": "Si2", "centre's_charge": 0.47, "centre's_neighbours": [{"atoms": "Si2–Ge3", "group": "GeH₃, which leaves", "length_ang": 2.392, "bond_order": 0.97, "charge": 0.2}, {"atoms": "Si2–Ge1", "group": "GeH₃", "length_ang": 2.467, "bond_order": 0.85, "charge": 0.08, "angle_from_the_leaving_atom": 98}, {"atoms": "Si2–O4", "group": "O(O)", "length_ang": 2.142, "bond_order": 0.23, "charge": -0.52, "hydrogen_bonds_accepted": 1, "angle_from_the_leaving_atom": 87}, {"atoms": "Si2–H15", "group": "H", "length_ang": 1.486, "bond_order": 0.93, "charge": -0.15, "angle_from_the_leaving_atom": 118}, {"atoms": "Si2–H16", "group": "H", "length_ang": 1.489, "bond_order": 0.91, "charge": -0.15, "angle_from_the_leaving_atom": 118}], "other_changing_bonds": [{"atoms": "O4–H20", "length_ang": 1.539, "bond_order": 0.19}, {"atoms": "O9–H20", "length_ang": 1.026, "bond_order": 0.66}, {"atoms": "O9–H24", "length_ang": 1.316, "bond_order": 0.33}, {"atoms": "O11–H24", "length_ang": 1.123, "bond_order": 0.51}]}, {"point": "intermediate 1", "what": "an adduct", "molecules": "Ge₂SiC₂H₁₁O₃⁻ + H₃O⁺ + 2 H₂O", "free_energy_at_25_C_kJ_per_mol": {"ωB97M-V": 93.7, "PBE0-D3(BJ)": 88.6, "r²SCAN-D4": 80.6, "LC-ωPBE-D3(BJ)": 98.0, "ωB97M-V in C-PCM": 102.8}, "energy_without_thermal_terms_by_ωB97M-V_kJ_per_mol": 41.0, "centre": "Si2", "centre's_charge": 0.51, "centre's_neighbours": [{"atoms": "Si2–Ge3", "group": "GeH₃, which leaves", "length_ang": 2.395, "bond_order": 0.96, "charge": 0.18}, {"atoms": "Si2–Ge1", "group": "GeH₃", "length_ang": 2.496, "bond_order": 0.81, "charge": 0.05, "angle_from_the_leaving_atom": 95}, {"atoms": "Si2–O4", "group": "O(O)", "length_ang": 2.015, "bond_order": 0.29, "charge": -0.52, "hydrogen_bonds_accepted": 1, "angle_from_the_leaving_atom": 91}, {"atoms": "Si2–H15", "group": "H", "length_ang": 1.488, "bond_order": 0.91, "charge": -0.16, "angle_from_the_leaving_atom": 118}, {"atoms": "Si2–H16", "group": "H", "length_ang": 1.493, "bond_order": 0.89, "charge": -0.16, "angle_from_the_leaving_atom": 119}]}, {"point": "saddle 3", "what": "Between the two ends of its descents, Ge3–O4 forms, Si2–Ge3 breaks, O4–O5 breaks, H20 moves from O10 to O8 and H27 moves from O9 to O10.", "unstable_mode_per_cm": "489i", "that_mode_mostly_changes": ["O4–O5", "Ge3–O4"], "free_energy_at_25_C_kJ_per_mol": {"ωB97M-V": 120.1, "PBE0-D3(BJ)": 104.8, "r²SCAN-D4": 74.7, "LC-ωPBE-D3(BJ)": 140.2, "ωB97M-V in C-PCM": 129.5}, "energy_without_thermal_terms_by_ωB97M-V_kJ_per_mol": 68.4, "centre": "Si2", "centre's_charge": 0.62, "centre's_neighbours": [{"atoms": "Si2–Ge3", "group": "GeH₃, which leaves", "length_ang": 2.493, "bond_order": 0.75, "charge": 0.17}, {"atoms": "Si2–Ge1", "group": "GeH₃", "length_ang": 2.499, "bond_order": 0.79, "charge": 0.06, "angle_from_the_leaving_atom": 90}, {"atoms": "Si2–O4", "group": "O(O)", "length_ang": 1.812, "bond_order": 0.45, "charge": -0.54, "hydrogen_bonds_accepted": 1, "angle_from_the_leaving_atom": 73}, {"atoms": "Si2–H15", "group": "H", "length_ang": 1.495, "bond_order": 0.89, "charge": -0.18, "angle_from_the_leaving_atom": 125}, {"atoms": "Si2–H16", "group": "H", "length_ang": 1.492, "bond_order": 0.91, "charge": -0.17, "angle_from_the_leaving_atom": 122}], "other_changing_bonds": [{"atoms": "Ge3–O4", "length_ang": 2.622, "bond_order": 0.15}, {"atoms": "O4–O5", "length_ang": 1.616, "bond_order": 0.76}, {"atoms": "O9–H27", "length_ang": 1.059, "bond_order": 0.59}, {"atoms": "O10–H27", "length_ang": 1.446, "bond_order": 0.24}]}, "the products' complex"], "barrier_at_25_C_kJ_per_mol": {"ωB97M-V": 120.1, "PBE0-D3(BJ)": 104.8, "r²SCAN-D4": 80.6, "LC-ωPBE-D3(BJ)": 140.2, "ωB97M-V in C-PCM": 129.5}}, "net_reaction": {"about": "That bond's reaction with the neutral reagent, between separate molecules in the continuum with no explicit water, each at 1 mol/L but for water, which is pure. The path's own products may differ from these, as by taking up water. Against eight measured equilibria, ωB97M-V's net reactions are 28 kJ/mol (109%) too favourable for the four in which HF replaces a borate's OH, and 6 (47%) off on average for the rest.", "smiles": "CC(=O)OO + [GeH3][SiH2][GeH3] >> CC(=O)O + [GeH3][O][SiH2][GeH3]", "free_energy_at_25_C_kJ_per_mol": {"ωB97M-V": -421.6, "PBE0-D3(BJ)": -397.6, "r²SCAN-D4": -401.4, "LC-ωPBE-D3(BJ)": -416.1, "CCSD(T)": -425.1, "ωB97M-V in C-PCM": -416.8}, "energy_without_thermal_terms_by_ωB97M-V_kJ_per_mol": -426.3}, "starts_in_the_search": 7183, "series": ["Si–GeH₃, with H or GeH₃ on the centre, in which what changes is the number of GeH₃ groups on the centre", "Si(GeH₃)–GeH₃, with H or OH on the centre, in which what changes is the number of OH groups on the centre", "Si(GeH₃)–GeH₃, with H or F on the centre, in which what changes is the number of F groups on the centre", "MH₂ with two M′H₃ groups, one of which leaves, in which what changes is the elements M and M′", "SiH₂(GeH₃)–GeH₃ with each etchant"], "structures_ang": {"the separate cluster": ["Ge -1.961 -0.333 0.190", "Si 0.163 0.576 0.803", "Ge 1.845 -0.081 -0.761", "H -2.370 0.162 -1.212", "H -1.897 -1.874 0.157", "H -3.062 0.081 1.189", "H 0.534 0.108 2.167", "H 0.075 2.062 0.844", "H 1.973 -1.617 -0.805", "H 3.225 0.506 -0.394", "H 1.476 0.410 -2.177"], "the reactants' complex": ["Ge -3.380 -0.612 -0.140", "Si -1.663 0.922 -0.785", "Ge -0.754 0.255 -2.892", "O 2.493 -1.101 0.096", "O 2.261 0.083 -0.670", "C 2.233 1.204 0.082", "C 2.108 2.418 -0.786", "O 2.320 1.206 1.294", "O -0.828 -1.689 2.406", "O 0.250 -2.412 0.031", "O 1.570 -0.675 3.230", "H -2.922 -2.065 -0.378", "H -4.659 -0.371 -0.969", "H -3.737 -0.462 1.355", "H -0.602 0.945 0.254", "H -2.228 2.295 -0.890", "H -1.878 0.199 -3.949", "H -0.137 -1.155 -2.787", "H 0.333 1.224 -3.400", "H 1.597 -1.579 0.029", "H 3.071 2.952 -0.761", "H 1.338 3.076 -0.359", "H 1.860 2.158 -1.822", "H -0.006 -1.267 2.764", "H -1.492 -0.983 2.394", "H -0.261 -2.137 0.837", "H -0.321 -2.225 -0.729", "H 1.886 -0.077 2.518", "H 1.549 -0.125 4.027"], "saddle 1": ["Ge 1.340 -2.632 0.716", "Si -0.349 -2.043 -0.877", "Ge 0.232 -0.408 -2.662", "O -0.761 -0.359 -0.215", "O -1.498 -0.312 1.225", "C -2.238 0.767 1.373", "C -2.961 0.778 2.697", "O -2.334 1.675 0.551", "O -0.122 3.251 -0.116", "O 1.184 1.148 0.534", "O 3.311 0.461 -0.751", "H 1.272 -4.126 1.120", "H 1.306 -1.812 2.028", "H 2.757 -2.428 0.117", "H 0.026 -3.127 -1.905", "H -1.709 -2.567 -0.552", "H 0.320 1.125 -2.481", "H 1.617 -0.879 -3.180", "H -0.783 -0.664 -3.806", "H 0.457 0.488 0.236", "H -4.029 0.966 2.508", "H -2.566 1.616 3.293", "H -2.835 -0.160 3.251", "H -0.069 3.441 -1.066", "H -0.980 2.785 0.007", "H 2.028 0.928 0.001", "H 0.808 2.058 0.249", "H 3.176 0.525 -1.711", "H 3.399 -0.493 -0.581"], "the products' complex": ["Ge 0.775 2.954 -1.436", "Si -0.178 0.940 -2.302", "Ge -1.939 -1.329 -0.912", "O -1.281 0.353 -1.219", "O 1.556 -0.274 0.581", "C 1.564 -1.590 0.578", "C 2.434 -2.183 -0.491", "O 0.913 -2.274 1.369", "O 0.063 0.906 2.335", "O -0.894 -1.502 3.290", "O -1.961 2.026 0.855", "H 1.543 2.717 -0.122", "H 1.756 3.556 -2.466", "H -0.325 4.003 -1.162", "H -0.852 1.234 -3.597", "H 0.873 -0.076 -2.571", "H -0.826 -2.303 -1.317", "H -2.254 -1.342 0.586", "H -3.192 -1.459 -1.790", "H -1.783 1.470 0.061", "H 2.458 -3.276 -0.409", "H 3.452 -1.772 -0.414", "H 2.036 -1.891 -1.476", "H -0.385 0.162 2.800", "H 0.943 0.141 1.291", "H -0.277 -1.833 2.595", "H -1.780 -1.665 2.931", "H -0.658 1.372 1.844", "H -1.779 2.934 0.567"], "saddle 2": ["Ge -2.143 1.003 -3.658", "Si -1.146 0.125 -1.580", "Ge 1.155 0.435 -2.156", "O -0.464 -0.483 0.358", "O 0.121 -1.792 0.395", "C 1.323 -1.834 0.971", "C 1.903 -3.217 0.935", "O 1.884 -0.863 1.459", "O -1.738 -0.005 2.525", "O 1.443 1.827 1.535", "O -0.600 2.089 3.028", "H -1.797 0.184 -4.939", "H -1.712 2.457 -4.025", "H -3.704 1.070 -3.672", "H -1.707 -1.248 -1.673", "H -1.770 1.112 -0.657", "H 1.662 1.776 -1.573", "H 1.369 0.516 -3.688", "H 2.094 -0.670 -1.626", "H -1.280 -0.263 1.644", "H 2.243 -3.487 1.946", "H 2.783 -3.199 0.273", "H 1.182 -3.957 0.566", "H -1.168 1.139 2.843", "H -2.678 0.126 2.320", "H 1.526 0.847 1.420", "H 1.278 2.171 0.642", "H -0.306 2.107 3.955", "H 0.247 2.032 2.432"], "intermediate 1": ["Ge -2.080 1.071 -3.538", "Si -1.097 0.078 -1.470", "Ge 1.182 0.398 -2.133", "O -0.515 -0.563 0.349", "O 0.120 -1.852 0.348", "C 1.306 -1.867 0.962", "C 1.937 -3.226 0.902", "O 1.813 -0.891 1.495", "O -1.748 -0.055 2.597", "O 1.389 1.799 1.468", "O -0.672 2.166 2.849", "H -1.803 0.285 -4.861", "H -1.611 2.521 -3.891", "H -3.640 1.208 -3.534", "H -1.707 -1.262 -1.690", "H -1.734 1.079 -0.565", "H 1.643 1.814 -1.704", "H 1.355 0.334 -3.670", "H 2.196 -0.597 -1.523", "H -1.334 -0.335 1.721", "H 2.269 -3.508 1.911", "H 2.827 -3.156 0.257", "H 1.252 -3.982 0.500", "H -1.185 1.226 2.794", "H -2.704 -0.002 2.437", "H 1.466 0.815 1.386", "H 1.275 2.125 0.560", "H -0.406 2.320 3.773", "H 0.203 2.056 2.271"], "saddle 3": ["Ge 1.973 -3.838 -0.721", "Si 0.498 -1.972 0.045", "Ge 0.960 -0.726 -2.064", "O -0.355 -0.379 0.177", "O -1.097 -0.145 1.594", "C -0.547 0.815 2.305", "C -1.209 0.976 3.651", "O 0.396 1.514 1.943", "O -1.142 2.936 -1.631", "O 1.031 2.656 -0.421", "O -2.380 0.826 -1.130", "H 2.212 -4.907 0.396", "H 3.417 -3.439 -1.162", "H 1.441 -4.669 -1.930", "H 1.241 -1.790 1.329", "H -0.707 -2.838 0.202", "H -0.046 0.271 -2.683", "H 2.287 0.048 -1.858", "H 1.237 -1.800 -3.149", "H 0.828 2.135 0.398", "H -2.030 0.265 3.802", "H -1.584 2.008 3.729", "H -0.442 0.832 4.428", "H -0.982 2.984 -2.591", "H -1.706 2.059 -1.439", "H 1.651 2.110 -0.931", "H -0.205 2.819 -1.151", "H -3.065 0.966 -0.457", "H -1.673 0.284 -0.685"]}, "run_times": ["search by a learned potential (OrbMol-v2) plus a model of solvation (29 atoms): 938 s on 32 vCPUs (AMD EPYC).", "convergence of saddles, with the descents to their ends, by B3LYP-D4 in C-PCM water, in PySCF, 3 runs (29 atoms): 951 to 1,105 s each on 16 vCPUs (AMD EPYC, Intel Xeon).", "relaxation of the lowest candidates by B3LYP-D4 in C-PCM water, in PySCF, 3 runs (29 atoms): 632 to 739 s each on 16 vCPUs (AMD EPYC, Intel Xeon).", "vibrations by B3LYP-D4 in C-PCM water, in PySCF, 6 runs (29 atoms): 686 to 876 s each on 32 vCPUs (AMD EPYC, Intel Xeon).", "search by a learned potential (OrbMol-v2) plus a model of solvation, 3 runs (11 to 18 atoms): 15 to 634 s each on 16 vCPUs (AMD EPYC, Intel Xeon).", "relaxation of the lowest candidates by B3LYP-D4 in C-PCM water, in PySCF, 5 runs (8 to 18 atoms): 30 to 246 s each on 4 vCPUs (AMD EPYC).", "vibrations by B3LYP-D4 in C-PCM water, in PySCF, 4 runs (8 to 12 atoms): 50 to 320 s each on 4 vCPUs (AMD EPYC).", "vibrations by B3LYP-D4 in C-PCM water, in PySCF (18 atoms): 214 s on 16 vCPUs (AMD EPYC).", "search by a learned potential (OrbMol-v2) plus a model of solvation, 2 runs (8 to 9 atoms): 22 to 279 s each on 4 vCPUs (AMD EPYC).", "def2-TZVPD single points in PySCF, in four functionals in SMD water, and in ωB97M-V also in C-PCM and a vacuum, 6 runs (29 atoms): 665 to 938 s each on 8 vCPUs (AMD EPYC, Intel Xeon).", "def2-TZVPD single points in PySCF, in four functionals in SMD water, and in ωB97M-V also in C-PCM and a vacuum, 5 runs (8 to 18 atoms): 44 to 325 s each on 4 vCPUs (AMD EPYC, Intel Xeon)."]}